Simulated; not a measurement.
{"formula": "CaBiRh2O6", "space_group": "R3", "property": "band gap", "method": {"name": "HSE06, without phonons or spin–orbit coupling", "program": "dft", "known_error": "We have no test on such magnets, and in our tests on 44 magnetic insulators of 3d metals HSE06 missed the measured gap by 0.7 eV on average."}, "notes": ["The least direct gap is taken within one spin.", "In our tests on eight semiconductors of Ru or Ir, HSE06's gaps were 0.3 eV wider than measured on average, and r²SCAN's were the nearer in six.", "Spin–orbit coupling, which is left out, may narrow or close this gap.", "In our tests on 266 insulators with bismuth, it took 0.45 eV off the gap in the median, and up to 1.7.", "HSE06's band edges were sought on its k-mesh, at points where the ground state's bands lie at or near their edges, and where its own levels pointed to a narrower gap. So a place that symmetry doesn't fix is usually taken from those bands, and is only rough.", "HSE06 with spin–orbit coupling isn't set up here for magnets.", "An atomic sphere holds only a third to three quarters of a 4d or 5d ion's spin.", "Coordinates of k are in the reciprocal axes of the conventional cell.", "The remaining notes are on the crystal's structure and ground state.", "Without a U, r²SCAN can turn an insulating oxide or halide with moments into a metal.", "r²SCAN can give a metal moments that are too large, or that the real one lacks, and can choose the wrong order."], "caution": "Some of these results are doubtful; see the notes after them.", "structure": {"cell": {"a": 5.579, "c": 13.24}, "sites": [["Ca", "3a", 0, 0, 0], ["Bi", "3a", 0, 0, 0.4955], ["Rh", "3a", 0, 0, 0.2664], ["Rh", "3a", 0, 0, 0.7657], ["O", "9b", 0.0145, 0.4139, 0.5243], ["O", "9b", 0.0294, 0.6109, 0.0315]], "relaxed_in": "r²SCAN", "starting_structure": "a calculated one from the Alexandria database"}, "values": {"band_gap_eV": 0.31, "gap_type": "between opposite spins", "valence_top_at": "near k = (0.41, 0.28, 0.1)", "conduction_bottom_at": "Γ", "least_direct_gap_eV": 0.73, "least_direct_gap_at": "near k = (0.01, 0.09, 0.37)", "band_gap_with_spin_orbit_eV": null, "sizes_of_the_largest_moments_within_atomic_spheres_μB": {"Rh": 0.15, "O": 0.14}}, "ground_state": {"method": "r²SCAN", "program": "dft", "energy_above_hull_meV_per_atom": 57, "band_gap_eV": 0.0, "band_gap_with_spin_orbit_eV": 0.0, "magnetic_order": "ferromagnetic", "kind_of_order_is_decided_in_this_method": false}, "notes_on_the_results": {"notes": ["The valence top is in the majority spin, and the conduction bottom in the other.", "HSE06 can hold up moments and open a false gap in a compound of a 4d or 5d metal that is really a metal, as many ruthenates and molybdates are.", "The remaining notes are on the crystal's structure and ground state.", "The magnetic order is undecided, since the lowest states are too close to rank with confidence."]}, "run_times": {"this_property": ["HSE06 single point with band energies, 5 runs (10 atoms, 5×5×5 k-mesh, spin-polarised): from 60 s (bands at 9 k-points) to 82 s (bands at 15 k-points) on 16 vCPUs (AMD EPYC), summing to 5.8 min.", "PBEsol+U single point (10 atoms, 3×3×3 k-mesh, spin-polarised): 6 s on 4 vCPUs (AMD EPYC).", "HSE06 single point (10 atoms, 5×5×5 k-mesh, spin-polarised): 52 s on 16 vCPUs (AMD EPYC).", "Together these used 1.8 vCPU-hours."]}}